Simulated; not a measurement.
{"formula": "GaSb", "space_group": "F-43m", "property": "piezoelectric response", "method": {"name": "r²SCAN+rVV10, from the Berry phases and stresses of strained cells, the Born charges and the vibrations at Γ, at 0 K, with the response to a field in r²SCAN", "program": "dft", "known_error": "In our tests of r²SCAN on three crystals like wurtzite, d₃₃ was 2 to 20% from the measured one, and a soft crystal's coefficients, or those whose electrons' and atoms' parts largely cancel, can be much further off."}, "notes": ["The coefficients are the independent ones of one domain, in Voigt's notation, with x along a and y in the plane of a and b. e is for a held strain, and d for a free crystal.", "The values leave out spin–orbit coupling.", "The remaining notes are on the crystal's structure and ground state.", "Without spin–orbit coupling, a narrow gap in r²SCAN+rVV10 of a compound of Sb, Te, Hg or Tl can be too wide as well as too narrow.", "With spin–orbit coupling a gap in r²SCAN+rVV10 is usually too narrow, so it needn't be nearer the real one than the gap without."], "caution": "Some of these results are doubtful; see the notes after them.", "values": {"largest_longitudinal_e_C_per_m2": 0.26, "largest_longitudinal_d_pC_per_N": 2.9, "largest_shear_d_pC_per_N": 5.1, "size_of_hydrostatic_d_pC_per_N": 0.0, "largest_longitudinal_g_mV_m_per_N": 20.2, "largest_thickness_coupling_k2_percent": 0.4, "largest_shear_thickness_coupling_k2_percent": 0.8, "largest_clamped_film_e31f_C_per_m2": 0.22, "largest_harvesting_figure_GPa": 0.4, "e_C_per_m2": {"e14": -0.22}, "d_pC_per_N": {"d14": -5.1}, "elastic_constants_GPa": {"C11": 88.8, "C12": 39.7, "C44": 44.2}}, "measured": ["Measured: C11 88.4 GPa (at 298 K, from ultrasonic wave velocities).", "Measured: C11 88.4 GPa (cubic, single crystal).", "Measured: C11 88.5 GPa (single crystal, 298 K, adiabatic).", "Measured: C12 40.33 GPa (single crystal, 293 K, ultrasonic).", "Measured: C12 40.4 GPa (cubic, 298 K).", "Measured: C44 43.3 GPa (zincblende, single crystal).", "Measured: C44 43.2 GPa (zinc blende, 300 K).", "Measured: piezoelectric coefficient d14 2.9 pC/N (zincblende, 300 K).", "Measured: piezoelectric coefficient d14 -2.9 pC/N (zincblende).", "Measured: piezoelectric coefficient d14 2.9 pC/N.", "Measured: piezoelectric coefficient e14 -0.13 C/m².", "Measured: piezoelectric coefficient e14 -0.126 C/m² (zincblende)."], "structure": {"cell": {"a": 6.104}, "sites": [["Ga", "4a", 0, 0, 0], ["Sb", "4c", 0.25, 0.25, 0.25]], "relaxed_in": "r²SCAN+rVV10", "starting_structure": "a calculated one from the Materials Project"}, "ground_state": {"method": "r²SCAN+rVV10", "program": "dft", "energy_above_hull_meV_per_atom": 0, "magnetic_order": "none"}, "notes_on_the_results": {"notes": ["The longitudinal e is largest in size along [111], at −0.26 C/m². Of that, −0.74 comes from the electrons with the atoms held, and +0.48 from the atoms' shifts, which follow the vibration at 227 cm⁻¹ (64% Ga and 36% Sb, by kinetic energy).", "A plate's most nearly longitudinal thickness vibration has a coupling k² of up to 0.4%, with the plate's normal along [111]. Along it, the static permittivity with the cell held is 16.3, and the stiffness against stretching is 115 GPa. A shear thickness vibration's k² is up to 0.8%, with the normal along [110].", "In a film that its substrate holds in the plane, the transverse coefficient e₃₁,f, which is the charge on its faces for a stretch in the plane, is up to 0.22 C/m² in size, with the film's normal along [001]. The harvesting figure e₃₁,f²/ε is up to 0.4 GPa, with the normal along [001], where the film's relative permittivity is 16.3.", "In size, the largest longitudinal d is 2.9 pC/N, along [111]. The largest voltage coefficient g of a plate with electrodes on its faces, which is d over the free crystal's permittivity, both along its normal, is 20.2 mV m/N, along [111]. The largest shear coefficient of any cut is 5.1 pC/N in size, with the field along [001], and the shear in the plane normal to the field. The crystal isn't polar, so an equal pressure on all sides gives no polarisation.", "The electrons' and the atoms' parts largely cancel, so e and the figures that follow from it are rough."]}, "run_times": {"this_property": ["r²SCAN+rVV10 finite-difference Γ-point phonons with their ground state (2 atoms, 9×9×9 k-mesh): 76 s on 4 vCPUs (Intel Xeon).", "r²SCAN DFPT permittivity and Born charges with their ground state (2 atoms, 9×9×9 k-mesh, 12×12×12 k-mesh for the field's response in a reduced basis): 2.2 min on 4 vCPUs (Intel Xeon).", "r²SCAN+rVV10 single point with Berry-phase polarisation, 3 runs (2 atoms, 11×11×11 k-mesh): 8 to 63 s each on 4 vCPUs (Intel Xeon), summing to 90 s.", "Together these used 20 vCPU-minutes."]}}